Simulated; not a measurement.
{"material": "amorphous SiO₂/largely crystalline HfO₂ with an oxide layer of 75% Li and 25% Na", "family": "dipole layers between amorphous silica and largely crystalline hafnia", "design": {"dopant": "Li", "codopant": "Na", "share": 25}, "added_cations_1e14_per_cm2": {"Li": 5.44, "Na": 1.81}, "method": "Learned potentials made this structure. NEP89 quenched the two films, and PET-MAD relaxed them, and then, with every mass set to 25 u, melted the middle of the stack at 5000 K, held it at 3200 K for 4.5 ps, cooled it to 1400 K in 9 ps and then to 100 K, and relaxed it. r²SCAN at 500 eV (PAW, Γ point, dipole correction) then relaxed it for up to 12 steps, towards 0.12 eV/Å. Atoms tagged 0 stayed where the potentials put them, and those tagged 2 moved as one body. The undoped stacks' and crystalline oxides' values were calculated beforehand in the DFT code, with the same PAW files. A threshold shift is the vacuum step of a blank, which is the same stack with a layer of HfO₂, less this stack's.", "check_against_measurements": "This method missed its check: for six elements, differences between mean shifts were 0.32 V off, where 0.25 was allowed and predicting no change gives 0.44. That supports a large change's direction, and not its size. The other quantities are unchecked. No measured shift was compared for Li. No measured shift was compared for Na.", "limits": "There is no silicon channel, gate metal or fixed charge, and the layer was put at the interface by hand. The potentials have no explicit long-range electrostatics. PET-MAD's energies favour large dipoles more than r²SCAN's do, so it probably exaggerates differences between layers. The slab's free faces can set its gap. The melt's height is fixed by an assumed volume for each oxide, which the added thickness mostly repeats.", "note": "This is one small glass. Its step scatters from glass to glass by 0.6 to 1.2 V, depending on the layer, so only the mean of many is a prediction. A state's shares are as the DFT code divides it among the atoms, and another division would give other shares.", "zero_of_the_shifts": "The blank only adds HfO₂ to HfO₂, which should shift nothing, yet its vacuum step lies 0.26 ± 0.05 V from that of the stack with no layer, for an unknown cause. So the zero of these shifts is unsure by about that much, and those from the blank were mostly more negative than the measured ones.", "threshold_shift_of_all_cells_V": {"mean": -1.028, "standard_error": 0.078, "cells": 127, "mean_from_the_stack_with_no_layer": -0.762}, "r2SCAN": {"vacuum_step_hafnia_less_silica_eV": -0.853, "slab_gap_eV": 4.424, "highest_filled_state_shares": {"Si": 0.0, "O": 0.95, "Hf": 0.05, "Li": 0.0, "Na": 0.0}, "lowest_empty_state_shares": {"Si": 0.01, "O": 0.43, "Hf": 0.51, "Li": 0.01, "Na": 0.03}, "threshold_shift_V": -0.752, "largest_force_left_eV_per_angstrom": 0.085, "dopants": {"Li": {"effective_coordination_number": 2.96, "oxygen_bond_angstrom": 2.015, "share_of_its_oxygens_on_Si": 0.8, "share_of_its_oxygens_on_Hf": 0.6}, "Na": {"effective_coordination_number": 4.68, "oxygen_bond_angstrom": 2.522, "share_of_its_oxygens_on_Si": 0.1, "share_of_its_oxygens_on_Hf": 1.0}}, "Si_O_Si_bridges": 39, "oxygens_on_one_Si": 18, "O_O_bonds": 0}, "structure_from_the_learned_potentials": {"cell_angstrom": [10.5, 10.5, 28.0], "elements": "Si Si O O Si O O Si O Si Si Si O O O O Si Si O O O O Si O O O O O Si O Si O O O O O Si O Si O Si O O O O O O O O O Si O Si Si Si Si O Si O O O O O Si Si O O O O O O Si O Hf O Hf O O O O O O O O O Hf O Hf Hf O O O O O O Hf Hf O Hf Hf O O O O O O Hf Hf O Hf Hf Hf O O Hf O Hf O O Hf O Hf O O Hf Hf O Hf O O O O O O Hf O O O O Hf O Hf O O O Li Na Li O Li Li O O Na Li Li", "tags": "011000010001101000101101010110100101011010111000000101110001111011010101222121111121211212211212111121122221112122212222222212112221112211221111111111111111", "positions_angstrom": [[4.136, 7.156, 6.44], [1.197, 1.056, 15.543], [4.06, 8.06, 16.51], [8.192, 3.64, 8.758], [0.783, 10.255, 6.092], [3.46, 0.611, 9.124], [5.888, 6.121, 8.659], [2.703, 6.67, 10.839], [10.328, 5.417, 8.037], [1.398, 2.364, 6.586], [1.23, 7.497, 6.011], [4.759, 8.106, 14.994], [7.391, 7.701, 11.132], [1.045, 3.868, 6.162], [2.624, 2.664, 10.231], [9.166, 0.664, 8.957], [3.33, 0.616, 7.517], [4.938, 7.411, 9.055], [6.874, 0.686, 14.775], [4.761, 0.127, 6.977], [4.828, 1.987, 13.431], [6.146, 4.22, 13.276], [5.347, 4.935, 7.637], [2.808, 0.321, 11.803], [4.253, 4.158, 8.546], [2.739, 1.639, 15.474], [7.31, 9.97, 7.193], [1.352, 6.786, 9.966], [8.765, 7.028, 10.739], [4.71, 5.647, 6.321], [8.77, 3.863, 10.229], [0.608, 2.029, 7.967], [0.932, 1.259, 5.457], [0.954, 0.701, 10.215], [3.703, 7.352, 7.999], [3.068, 5.129, 10.647], [5.804, 9.42, 7.261], [4.938, 3.377, 11.099], [7.701, 3.964, 12.956], [8.168, 1.87, 6.812], [10.436, 1.607, 9.365], [9.794, 10.191, 6.688], [3.544, 4.284, 13.195], [7.801, 3.394, 11.428], [2.364, 7.13, 12.328], [0.265, 6.257, 5.568], [1.03, 7.616, 7.641], [5.348, 8.243, 6.193], [2.071, 10.156, 7.11], [5.714, 8.797, 8.765], [7.937, 3.423, 7.185], [10.072, 2.893, 10.278], [8.584, 0.428, 7.435], [2.576, 1.034, 10.421], [3.752, 3.812, 10.074], [9.716, 6.196, 13.219], [6.418, 3.913, 7.008], [10.377, 4.962, 6.475], [2.784, 7.264, 5.583], [4.121, 7.461, 10.461], [9.758, 7.345, 12.058], [1.808, 4.324, 15.235], [8.581, 3.023, 13.896], [0.256, 6.779, 8.806], [4.812, 3.432, 12.74], [9.026, 5.426, 10.497], [2.973, 2.084, 6.887], [9.471, 7.616, 9.383], [0.846, 8.879, 5.241], [8.245, 5.504, 13.07], [8.918, 4.305, 6.23], [10.438, 6.946, 15.902], [3.666, 0.259, 22.695], [10.286, 7.256, 21.232], [6.152, 2.007, 20.932], [3.848, 5.609, 18.509], [6.15, 5.506, 20.939], [10.146, 5.624, 16.778], [4.845, 2.305, 16.639], [4.231, 5.059, 16.685], [4.252, 9.537, 14.33], [9.5, 7.065, 14.596], [0.901, 9.005, 20.939], [10.22, 3.683, 19.061], [0.899, 5.507, 20.945], [0.578, 5.434, 18.517], [2.904, 9.702, 18.171], [2.373, 2.007, 22.323], [9.485, 1.849, 18.27], [8.915, 3.756, 22.7], [8.876, 2.012, 20.736], [5.025, 7.215, 19.039], [10.348, 0.202, 19.147], [3.628, 2.014, 20.74], [8.54, 0.145, 17.453], [10.286, 3.757, 21.228], [5.842, 2.2, 18.347], [5.57, 10.169, 16.715], [3.02, 3.518, 16.456], [4.833, 0.878, 15.046], [6.151, 9.006, 20.936], [1.493, 7.063, 15.371], [7.554, 8.295, 17.794], [3.627, 9.005, 20.743], [3.664, 3.756, 22.698], [8.873, 5.506, 20.743], [2.372, 5.505, 22.328], [2.477, 5.779, 13.906], [5.267, 0.408, 19.144], [4.773, 9.145, 18.285], [2.372, 9.005, 22.327], [9.246, 8.972, 18.557], [8.915, 0.259, 22.69], [8.913, 7.256, 22.702], [7.621, 9.005, 22.324], [10.077, 7.144, 19.17], [10.289, 0.257, 21.223], [6.474, 3.755, 22.749], [3.624, 5.506, 20.742], [7.623, 2.007, 22.32], [3.663, 7.256, 22.696], [5.039, 0.257, 21.225], [6.476, 0.258, 22.749], [1.224, 3.755, 22.755], [2.052, 8.51, 16.853], [7.621, 5.505, 22.326], [8.999, 0.037, 12.228], [7.422, 9.525, 16.052], [1.226, 0.258, 22.75], [1.223, 7.259, 22.759], [6.473, 7.257, 22.752], [8.994, 9.727, 14.855], [7.679, 2.646, 17.998], [0.317, 1.412, 14.202], [5.035, 3.756, 21.224], [8.875, 9.003, 20.741], [5.055, 3.876, 19.084], [0.468, 1.813, 16.831], [0.901, 2.008, 20.936], [5.036, 7.254, 21.226], [0.458, 5.229, 13.265], [8.761, 0.944, 13.889], [10.391, 8.244, 16.919], [2.159, 6.766, 18.194], [1.442, 9.982, 15.705], [6.596, 6.85, 12.912], [7.424, 6.106, 18.876], [0.262, 3.539, 14.253], [4.19, 6.849, 14.199], [9.309, 8.853, 13.225], [3.358, 9.245, 12.59], [6.383, 8.076, 14.984], [2.272, 4.14, 18.234], [2.178, 1.163, 19.064], [0.826, 0.511, 12.265], [8.01, 9.669, 10.858]]}, "structure_after_r2SCAN": {"cell_angstrom": [10.5, 10.5, 28.0], "elements": "Si Si O O Si O O Si O Si Si Si O O O O Si Si O O O O Si O O O O O Si O Si O O O O O Si O Si O Si O O O O O O O O O Si O Si Si Si Si O Si O O O O O Si Si O O O O O O Si O Hf O Hf O O O O O O O O O Hf O Hf Hf O O O O O O Hf Hf O Hf Hf O O O O O O Hf Hf O Hf Hf Hf O O Hf O Hf O O Hf O Hf O O Hf Hf O Hf O O O O O O Hf O O O O Hf O Hf O O O Li Na Li O Li Li O O Na Li Li", "tags": "011000010001101000101101010110100101011010111000000101110001111011010101222121111121211212211212111121122221112122212222222212112221112211221111111111111111", "positions_angstrom": [[4.136, 7.156, 6.44], [1.565, 0.82, 15.548], [4.407, 7.833, 16.454], [8.192, 3.64, 8.758], [0.783, 10.255, 6.092], [3.46, 0.611, 9.124], [5.888, 6.121, 8.659], [2.741, 6.618, 10.852], [10.328, 5.417, 8.037], [1.398, 2.364, 6.586], [1.23, 7.497, 6.011], [5.063, 7.909, 14.925], [7.548, 7.676, 11.318], [1.045, 3.868, 6.162], [2.71, 2.648, 10.306], [9.166, 0.664, 8.957], [3.33, 0.616, 7.517], [4.938, 7.411, 9.055], [7.214, 0.473, 14.778], [4.761, 0.127, 6.977], [5.12, 1.728, 13.331], [6.36, 3.983, 13.338], [5.347, 4.935, 7.637], [2.862, 0.244, 11.789], [4.253, 4.158, 8.546], [3.095, 1.433, 15.446], [7.31, 9.97, 7.193], [1.411, 6.66, 9.931], [8.878, 6.973, 10.84], [4.71, 5.647, 6.321], [8.816, 3.826, 10.216], [0.608, 2.029, 7.967], [0.932, 1.259, 5.457], [0.996, 0.693, 10.206], [3.703, 7.352, 7.999], [3.231, 5.096, 10.759], [5.804, 9.42, 7.261], [5.089, 3.286, 11.068], [7.916, 3.783, 12.994], [8.168, 1.87, 6.812], [10.46, 1.58, 9.362], [9.794, 10.191, 6.688], [3.781, 4.032, 13.245], [7.922, 3.286, 11.438], [2.43, 7.045, 12.358], [0.265, 6.257, 5.568], [1.03, 7.616, 7.641], [5.348, 8.243, 6.193], [2.071, 10.156, 7.11], [5.714, 8.797, 8.765], [7.937, 3.423, 7.185], [10.141, 2.897, 10.236], [8.584, 0.428, 7.435], [2.615, 1.017, 10.441], [3.856, 3.776, 10.112], [9.948, 5.996, 13.261], [6.418, 3.913, 7.008], [10.377, 4.962, 6.475], [2.784, 7.264, 5.583], [4.116, 7.475, 10.452], [9.945, 7.162, 12.113], [2.148, 4.183, 15.252], [8.835, 2.822, 13.874], [0.256, 6.779, 8.806], [5.048, 3.217, 12.72], [9.036, 5.387, 10.498], [2.973, 2.084, 6.887], [9.53, 7.613, 9.475], [0.846, 8.879, 5.241], [8.47, 5.316, 13.144], [8.918, 4.305, 6.23], [10.802, 6.716, 15.916], [4.17, -0.056, 22.666], [10.79, 6.941, 21.203], [6.656, 1.692, 20.903], [4.307, 5.308, 18.489], [6.654, 5.191, 20.91], [10.535, 5.388, 16.788], [5.254, 2.067, 16.587], [4.689, 4.828, 16.646], [4.574, 9.349, 14.274], [9.806, 6.851, 14.654], [1.405, 8.69, 20.91], [10.702, 3.377, 19.042], [1.402, 5.192, 20.916], [1.025, 5.151, 18.489], [3.308, 9.44, 18.191], [2.877, 1.692, 22.295], [9.883, 1.56, 18.31], [9.419, 3.44, 22.671], [9.379, 1.697, 20.707], [5.47, 6.918, 19.0], [10.777, -0.119, 19.112], [4.132, 1.699, 20.711], [8.856, -0.124, 17.515], [10.79, 3.441, 21.2], [6.264, 1.893, 18.286], [5.919, 9.923, 16.687], [3.446, 3.331, 16.357], [5.192, 0.666, 15.001], [6.655, 8.69, 20.907], [1.839, 6.851, 15.356], [7.935, 8.002, 17.746], [4.131, 8.689, 20.714], [4.168, 3.441, 22.669], [9.377, 5.19, 20.714], [2.876, 5.19, 22.299], [2.744, 5.609, 13.848], [5.747, 0.09, 19.115], [5.173, 8.852, 18.267], [2.876, 8.69, 22.298], [9.62, 8.68, 18.558], [9.419, -0.056, 22.661], [9.417, 6.941, 22.673], [8.125, 8.69, 22.295], [10.536, 6.857, 19.147], [10.793, -0.058, 21.194], [6.977, 3.44, 22.72], [4.127, 5.19, 20.713], [8.127, 1.692, 22.291], [4.167, 6.94, 22.668], [5.543, -0.058, 21.196], [6.98, -0.057, 22.72], [1.727, 3.44, 22.726], [2.424, 8.274, 16.886], [8.125, 5.19, 22.298], [9.328, -0.115, 12.28], [7.768, 9.273, 16.064], [1.73, -0.058, 22.721], [1.727, 6.943, 22.73], [6.977, 6.942, 22.723], [9.351, 9.531, 14.896], [8.095, 2.395, 18.011], [0.648, 1.212, 14.24], [5.539, 3.441, 21.195], [9.379, 8.687, 20.712], [5.526, 3.574, 19.047], [0.832, 1.53, 16.849], [1.405, 1.693, 20.907], [5.54, 6.939, 21.197], [0.7, 5.031, 13.266], [9.094, 0.764, 13.953], [10.769, 8.014, 16.925], [2.603, 6.472, 18.174], [1.847, 9.748, 15.705], [6.845, 6.768, 13.121], [7.913, 5.657, 18.782], [0.627, 3.348, 14.266], [4.48, 6.673, 14.09], [9.674, 8.683, 13.28], [3.523, 9.194, 12.587], [6.692, 7.872, 14.904], [2.738, 3.846, 18.171], [2.626, 1.007, 18.974], [0.912, 0.323, 12.226], [8.085, 9.578, 11.095]]}, "run_times": ["melt and quench of 2 cells with the learned potential PET-MAD, 64 runs (156 atoms): 2,222 to 4,991 s each on 4 vCPUs (AMD EPYC, Intel Xeon).", "r²SCAN relaxation, 127 runs (156 atoms): 95 to 758 s each on 16 vCPUs (AMD EPYC, Intel Xeon).", "HSE06 single point, 4 runs (156 atoms): 324 to 595 s each on 16 vCPUs (AMD EPYC, Intel Xeon)."]}